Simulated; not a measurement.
{"formula": "BaSe", "space_group": "Fm-3m", "property": "the gap's shift by zero-point motion and by warming, and its slope", "method": {"name": "the gap with temperature, starting from the crystal as relaxed in r²SCAN+rVV10", "program": "VASP 6.6.1; our DFT code; the learned potential PET-OMAD; the learned potential PET-MAD", "settings": {"functional": "r2SCAN"}, "run_in": "r²SCAN", "by_quantity": ["band gap: r²SCAN+rVV10's gap plus its shift to 300 K, by r²SCAN's harmonic phonons, and in part a learned potential's expansion of a structure that it relaxed and DFT didn't", "slope of the gap with temperature, zero-point shift of the gap: r²SCAN's harmonic phonons, and in part a learned potential's expansion of a structure that it relaxed and DFT didn't"], "in_general": "Second-order perturbation theory (Allen, Heine and Cardona, non-adiabatic) shifts the ground state's band edges by PBEsol's or r²SCAN's harmonic phonons, corrected for long polar waves. Thermal expansion comes from a learned potential, which relaxes the crystal itself, and its effect from the ground state's method. Anharmonicity, spin–orbit coupling and excitons are omitted. PBE's zero-point shifts mostly lie within 25% of measured ones (Miglio and others, 2020), and slopes are usually too gentle. A run that names no functional takes r²SCAN where the tool allows that for the crystal, and otherwise PBEsol. In our tests on 15 crystals, r²SCAN's zero-point shifts were 40% over measured ones at the median. PBEsol's shifts are ABINIT's or Quantum ESPRESSO 7.5's, with our own pseudopotentials. r²SCAN's are VASP's, from displaced supercells. Our scripts join the sums and work out α, the expansion, supercells' force constants and, outside ABINIT, the longest waves."}, "caution": "Some of these results are doubtful; see the notes after them.", "structure": {"cell": {"a": 6.608}, "sites": [["Ba", "4a", 0, 0, 0], ["Se", "4b", 0.5, 0.5, 0.5]], "relaxed_in": "r²SCAN+rVV10", "starting_structure": "a measured one from the Crystallography Open Database"}, "values": {"zero-point_shift_of_the_gap_with_r²SCAN's_phonons_in_meV": -101, "shift_of_the_gap_at_300_K_from_the_static_crystal's_with_r²SCAN's_phonons_in_meV": -184, "change_of_the_gap_with_temperature_near_300_K_with_r²SCAN's_phonons_in_meV/K": -0.414, "change_of_the_gap_with_temperature_near_300_K_at_a_fixed_lattice_with_r²SCAN's_phonons_in_meV/K": -0.479, "zero-point_shift_of_the_gap_at_a_fixed_lattice_with_r²SCAN's_phonons_in_meV": -107, "shift_of_the_gap_at_300_K_at_a_fixed_lattice_with_r²SCAN's_phonons_in_meV": -206, "band_gap_at_300_K_with_r²SCAN's_phonons_in_eV": 2.12, "Fröhlich_coupling_α_of_the_more_strongly_coupled_carrier_with_r²SCAN's_phonons": 2.8}, "notes_on_the_results": {"notes": ["The gap with temperature, by the non-adiabatic theory of Allen, Heine and Cardona in VASP, with r²SCAN's electrons and harmonic phonons in the ground state's own cell. Between the ground state's band edges this calculation has a gap of 2.36 eV.", "At a fixed lattice, zero-point motion moves the valence edge (at Γ) by +65 meV and the conduction edge (at X) by −41, and so the gap by −107. At 300 K these are +139, −66 and −206 meV.", "For comparison, the long-range field of polar phonons alone would bind a hole by 60 meV (α = 2.8, with ⟨√m⟩² = 0.81 electron masses), and an electron by 45 meV (α = 2.1, with ⟨√m⟩² = 0.45 electron masses). That is Fröhlich's αħω, with ε∞ = 4.8, ε₀ = 11.7 and a mean polar phonon of 22 meV. The Born charges and ε∞ are by perturbation theory in our DFT code, with r²SCAN.", "The phonons' mean energy is 12 meV. The atoms' root mean square displacements along one axis at 0 and 300 K are, in pm: Se 4.7 and 11.0; Ba 4.0 and 10.6.", "The thermal expansion is by the quasi-harmonic approximation to first order, in the learned potential PET-OMAD, on a structure that the potential relaxed and DFT didn't. Put on the ground state's own cell, it changes the volume by +0.34% at 0 K and +1.42% at 300 K. In r²SCAN+rVV10 that moves the gap by +5 and +21 meV, with a slope of +0.065 meV/K near 300 K. A second learned potential, PET-MAD, gives its own expansion, likewise of a structure that it relaxed, by which the gap in r²SCAN+rVV10 moves by +5 and +20 meV, with a slope of +0.061 meV/K. Such potentials' expansions are typically 10 to 20% off measurement.", "In all, the gap lies −101 meV from the static crystal's at 0 K, and −184 meV at 300 K. Near 300 K it changes by −0.414 meV/K: −0.479 by vibrations and +0.065 by expansion. With r²SCAN+rVV10's static gap of 2.31 eV, that leaves 2.12 eV at 300 K.", "The phonons were calculated in one supercell, of 54 atoms and with one wave vector for its electrons, and interpolated to a mesh of 24×24×24, with a correction for longer polar waves. Halving that mesh moves the shifts at 0 and 300 K by 21 and 3 meV, and the slope by 0.12 meV/K, so they are rough. The sum's broadening, of 20 meV, makes the polar phonons' part of the slope a tenth or two too steep."], "on_the_method": {"caveats": ["The phonons were calculated in one supercell, of 54 atoms and with one wave vector for its electrons, and interpolated to a mesh of 24×24×24, with a correction for longer polar waves. Halving that mesh moves the shifts at 0 and 300 K by 21 and 3 meV, and the slope by 0.12 meV/K, so they are rough.", "A second learned potential, PET-MAD, gives its own expansion, likewise of a structure that it relaxed, by which the gap in r²SCAN+rVV10 moves by +5 and +20 meV, with a slope of +0.061 meV/K. Such potentials' expansions are typically 10 to 20% off measurement."]}}, "run_times": {"this_calculation": ["Our DFT code, r²SCAN single point (2 atoms, 6×6×6 k-mesh): 2 s on 4 vCPUs (Intel Xeon).", "Our DFT code, r²SCAN DFPT permittivity and Born charges with their ground state (2 atoms, 6×6×6 k-mesh, 6×6×6 k-mesh for the field's response in a reduced basis): 19 s on 4 vCPUs (Intel Xeon).", "The learned potential PET-OMAD, relaxation, and quasi-harmonic phonons in supercells (2-atom unit cell): 36 s on 4 vCPUs (AMD EPYC).", "Our DFT code, r²SCAN+rVV10 single point, 7 runs (2 atoms, 8×8×8 k-mesh): 3 to 8 s each on 4 vCPUs (Intel Xeon), summing to 41 s.", "Our DFT code, r²SCAN+rVV10 single point with band energies, 8 runs (2 atoms, 5×5×5 k-mesh): from 2 s to 6 s (both of those: bands at 20 k-points) on 4 vCPUs (Intel Xeon), summing to 35 s.", "The learned potential PET-MAD, relaxation, and quasi-harmonic phonons in supercells (2-atom unit cell): 31 s on 4 vCPUs (AMD EPYC)."]}}